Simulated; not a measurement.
{"formula": "Li6Nb2O7", "space_group": "P-1", "property": "band gap", "method": {"name": "HSE06, without phonons or spin–orbit coupling, but for the values that name the coupling", "program": "dft", "known_error": "In our tests on 150 semiconductors to which it gave 1 to 4 eV, HSE06 missed the measured gap by 0.3 eV on average, and was up to about 1 eV too narrow in ionic ones."}, "notes": ["Coordinates of k are in the reciprocal axes of the conventional cell."], "values": {"band_gap_eV": 1.29, "gap_type": "indirect", "valence_top_at": "zone-boundary point k = (0, 0.5, 0)", "conduction_bottom_at": "zone-boundary point k = (0.5, 0, 0)", "least_direct_gap_eV": 1.44, "least_direct_gap_at": "zone-boundary point k = (0.5, 0, 0)", "band_gap_with_spin_orbit_eV": 1.29}, "structure": {"cell": {"a": 5.154, "b": 5.253, "c": 5.937, "alpha": 85.35, "beta": 70.21, "gamma": 76.77}, "sites": [["Li", "2i", 0.2507, 0.5789, 0.4518], ["Li", "2i", 0.2565, 0.1155, 0.1548], ["Li", "2i", 0.3135, 0.1348, 0.688], ["Nb", "2i", 0.2732, 0.6286, 0.9397], ["O", "1a", 0, 0, 0], ["O", "2i", 0.0015, 0.4837, 0.2298], ["O", "2i", 0.4698, 0.7561, 0.1458], ["O", "2i", 0.4877, 0.7522, 0.6389]], "relaxed_in": "r²SCAN", "starting_structure": "a calculated one from the Open Quantum Materials Database"}, "ground_state": {"method": "r²SCAN", "program": "dft", "energy_above_hull_meV_per_atom": 66, "band_gap_eV": 0.43, "magnetic_order": "none"}, "notes_on_the_results": {"notes": ["Spin–orbit coupling doesn't change the gap in r²SCAN on this structure, and so is taken not to change HSE06's."]}, "run_times": {"this_property": ["HSE06 single point with band energies (15 atoms, 120 k-points, bands at 3 k-points): 17 s on 16 vCPUs (AMD EPYC).", "r²SCAN+SOC single point with band energies (15 atoms, 120 k-points, with a search for the band edges over many further k-points): 12 s on 16 vCPUs (AMD EPYC).", "Together these used 7.7 vCPU-minutes.", "Of these, the runs added for a study of the band edges with spin–orbit coupling (methods run: r²SCAN+SOC) used 3.2 vCPU-minutes.", "A calculation may also rest on runs that weren't added for it."]}}